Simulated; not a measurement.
{"formula": "NbCoRu", "space_group": "P6_3/mmc", "property": "magnetic ground state among collinear orders", "method": {"name": "r²SCAN", "program": "dft", "known_error": "On metals of V to Ni other than oxides and halides in our tests, it told rightly whether a magnet has a net moment or is an antiferromagnet in 82 of 96, made strong magnets' net moments 14% too large on average, and gave moments to 13 of 22 that have no magnetic order. Its competing phases and elements may have used any of our builds. Put on one zero, their energies agreed within 0.13 meV per atom in nine of ten, but about one magnetic run in fifty ended in another state."}, "notes": ["The moments are spins alone, and a site's is that within a sphere whose radius is about 0.4 of its atom's shortest bond.", "r²SCAN puts the magnetic metals Cr, Fe and Co too low in energy beside many of their compounds, so one that has been made can seem unstable, most of all where that element is among its competing phases.", "Plain r²SCAN's moments in the antiferromagnetic metals that we tested were about right where the measured ones are large, but 1 to 2 μB too high where those are about 2 μB or less. Plain r²SCAN also gives moments, small or large, to many metals that have no magnetic order."], "caution": "Some of these results are doubtful; see the notes after them.", "values": {"magnetic_order": "antiferromagnetic", "kind_of_order_is_decided_in_this_method": true, "net_moment_μB_per_formula_unit": 0.0, "site_moments_μB": {"Nb": [0.09, -0.09], "Co": [0.65, -0.65]}, "list_of_orders": [{"order": "the ground state's order (spins opposed in all of the Co–Co pairs at 3.60 Å)", "energy_meV_per_magnetic_atom": -10.4}, {"order": "spins opposed in half of the Co–Co pairs at 3.60 Å", "energy_meV_per_magnetic_atom": -4.0}, {"order": "parallel spins (0.5 μB on Co)", "energy_meV_per_magnetic_atom": 0}, {"order": "no moments", "energy_meV_per_magnetic_atom": 4.6}]}, "structure": {"cell": {"a": 4.227, "c": 5.301}, "sites": [["Nb", "2c", "1/3", "2/3", 0.25], ["Co", "2d", "1/3", "2/3", 0.75], ["Ru", "2a", 0, 0, 0]], "relaxed_in": "r²SCAN", "starting_structure": "a calculated one from the Open Quantum Materials Database"}, "ground_state": {"method": "r²SCAN", "program": "dft", "energy_above_hull_meV_per_atom": 36}, "notes_on_the_results": {"notes": ["By their coarse meshes of k-points, the list's energies can be several meV off.", "Spins are opposed in all of the Co–Co pairs at 3.60 Å and in none at 4.23 Å. The spins form alternating (001) layers, 2.7 Å apart.", "This is the lowest state found from seven collinear starts. The list's distances and energies, per Co, are from rougher runs with fewer k-points, on the structure relaxed from parallel spins. With the two compared states relaxed and with the full k-points, this state lies 7.5 meV per Co below parallel spins."]}}